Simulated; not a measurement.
{"formula": "RbAlO2", "space_group": "Fd-3m", "property": "electric field gradients and quadrupole couplings", "method": {"name": "r²SCAN", "program": "dft", "known_error": "In our tests on 74 crystals, 83 quadrupole couplings of various elements lay typically 10% from the measured ones, and within 25% four times in five, though small ones can be far off."}, "notes": ["The gradients are for atoms at rest. Vzz is the tensor's principal value of largest size. A coupling is the size of eQVzz/h, for the isotope's tabulated quadrupole moment Q (Stone, IAEA, INDC(NDS)-0833, 2021).", "The remaining notes are on the crystal's structure and ground state.", "A real form can lie above another if it is made at high pressure or temperature. DFT can also misrank two forms, as r²SCAN puts rutile above anatase, and hcp Co above bcc.", "The gap in r²SCAN is typically 20 to 30% too narrow, by our tests."], "caution": "The crystal's structure or ground state is in some doubt; see the notes after the results.", "structure": {"origin_choice": 2, "cell": {"a": 8.024}, "sites": [["Rb", "8a", 0.125, 0.125, 0.125], ["Al", "8b", 0.375, 0.375, 0.375], ["O", "16d", 0.5, 0.5, 0.5]], "relaxed_in": "r²SCAN", "starting_structure": "a calculated one from the Materials Project"}, "values": {"sites": {"Rb": {"Vzz_1e21_V_per_m2": 0.0}, "Al": {"Vzz_1e21_V_per_m2": 0.0}, "O": {"Vzz_1e21_V_per_m2": 2.63, "asymmetry": 0.0, "Vzz_axis": "along ⟨111⟩ (towards a neighbouring Al)", "isotope": "17O", "quadrupole_coupling_size_MHz": 1.63, "highest_NQR_line_MHz": 0.488}}}, "ground_state": {"method": "r²SCAN", "program": "dft", "energy_above_hull_meV_per_atom": 22, "magnetic_order": "none"}, "notes_on_the_results": {"notes": ["Among the atoms of O, Vzz lies along 4 different directions.", "By Löwdin's projections, O's p orbital along the axis of Vzz holds 1.69 electrons, and the two across it 1.80 each on average. These counts move charge from anions to cations, so they compare only between sites with like neighbours, and to about 0.03 electron. In our tests an imbalance of under 0.2 electron followed the gradient poorly.", "The remaining notes are on the crystal's structure and ground state.", "The crystal lies 22 meV per atom above another structure of this formula, one from OQMD in space group Pbca."]}, "run_times": {"this_property": ["r²SCAN single point with electric field gradients (8 atoms, 7×7×7 k-mesh): 4 s on 4 vCPUs (AMD EPYC).", "r²SCAN single point (8 atoms, 7×7×7 k-mesh): 4 s on 4 vCPUs (AMD EPYC).", "Together these used 32 vCPU-seconds."]}}